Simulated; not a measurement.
{"property": "capture of carriers at a defect's level", "host": "monoclinic HfO₂", "formula": "HfO2", "space_group": "P2_1/c", "defect": "Nb on a site of Hf next to an interstitial N", "symbol": "Nb_Hf–N_i", "level": "(+3/+2)", "method": "Every value is calculated by DFT, and not measured, in our plane-wave PAW DFT code. Each is under its method's name: the screened hybrid HSE06; DD-r²SCAN, which is r²SCAN with a share of 1/ε∞ = 0.22 of unscreened exact exchange; the middle-range hybrid HISS; or plain r²SCAN, whose gap is too narrow. The cell has 144 sites, on r²SCAN's lattice, with one mean-value k-point and smooth cutoffs centred on 510 eV (HSE06 and HISS) and 540 eV (DD-r²SCAN and r²SCAN). Each charge's start came from a search of many sites, shapes and spins in r²SCAN and HSE06, on an earlier build. HSE06 relaxed those starts. To find two states that a downhill path joins, one charge's structure is then given the other charge and relaxed. Each method relaxed both states at those spins, and followed each along the line through the minima, with closed shells kept unpolarised. Lower electronic states were searched for at both minima's structures, and not at the other points. The points take a looser SCF tolerance than the default, which moved a test's energy by under 0.2 meV. Where the carrier leaves its orbital on the defect, the difference of the two curves is extended as a straight line. Levels have Kumagai and Oba's correction (Phys. Rev. B 89, 195205), and count from that method's own band edges. The ions beyond the cell are added, as a second vibration that a point charge displaces, to the relaxation energies, Huang–Rhys factors, light, barriers and cross-sections. Cross-sections follow Alkauskas, Yan and Van de Walle (Phys. Rev. B 90, 075202), on each method's anharmonic curves. All take HSE06's electron–phonon coupling with the bands within 26 meV of the edge, uncorrected for the cell's charge, and a point charge's Sommerfeld factor at HSE06's harmonic mean mass. That analysis is by our own code. There is no spin–orbit coupling, dispersion term, vibrational entropy or narrowing of the gap by vibrations.", "lab_check": {"result": "This kind missed most of the marks that were set before it was compared with measurements. Only its levels passed. The figures are HSE06's, mostly for Si, Ge and GaN, and no gate oxide or silicon nitride was checked.", "levels": "Passed in HSE06 and DD-r²SCAN, and missed in the other two. 55 of 57 were found, and missed by 0.13 eV on average (10% of the gap), and by up to 0.67. DD-r²SCAN's missed by 0.13, HISS's by 0.18 and r²SCAN's by 0.28. Differences within a host missed by 0.14 eV, which is 90% of their mean size, though those over 0.2 eV had the right sign in 93% of pairs. The only three in oxides (Ga₂O₃ and ZnO) were all about 0.4 eV too shallow (34 to 71% of their depth). HSE06's gaps of GaN and AlN are 8% too narrow, and the other hybrids' 5 to 16% too wide. Oxides' gaps may be further off.", "relaxation_energies": "Missed. 20 were too large by 0.17 eV on average (53% of the measured mean), as an offset and not a factor, and the other hybrids' were larger still. In GaN about 0.07 eV of that comes from how the measured ones are defined. Changes within a host were good to 28%, and those over 0.1 eV had the right sign in 96% of pairs. Ten phonon energies were 37% too low, largely as they leave out the ions beyond the cell.", "light": "Missed. All 16 energies were too low, by 0.45 eV on average (17%; DD-r²SCAN's missed by 12% and HISS's by 11%) and by up to 1.3 in ZnO, though changes over 0.2 eV within a host all had the right sign. Ten widths in GaN were within 11% on average, but their order was unreliable.", "cross_sections": "Missed badly. 30 of 44 got a value. The 16 that release under three times their relaxation energy were off by a median factor of 10, and by up to 10⁵. The other 14 were off by a median factor of about 6,000, and by up to 10¹⁰ or more, nearly all too low, as were all 7 at attractive centres.", "barriers": "Missed. The cross-sections' own had a value for only 11, which missed by 0.02 eV on average, or as much as their size. Of the 16 classical barriers on the curves, 8 were under 0.1 eV, and the rest were 0.12 to 2.3 eV. So a high barrier or a small cross-section here doesn't show that the real capture is slow."}, "known_error": "A random sample, of 69 levels of 25 defects, was repeated in HSE06 in a cell about twice as large, at one k-point. In gaps over 2 eV the levels moved by 0.3% of the gap on average, the relaxation energies by 1.5% of their mean and the barriers by 5% of theirs. In narrower gaps those were 1.3%, 7% and 27%, the last mostly in a few cases. Cross-sections typically moved under twofold, but at worst by over 10⁵ (in Ge). By the later, fuller set of those repeats, about one in nine distances between the minima, and one in seven Huang–Rhys factors, moved by 10% or more. Searching 26 crossings in all coordinates changed their barriers by about 20% of their mean, and lowered 5 by over 0.1 eV. In a small cell, VASP's HSE06 repeated 172 sums of the two relaxation energies to 0.3% of their mean in the wider gaps, and to 0.5% in the narrower. In one more it ended in another electronic state, and was 55% higher. A barrier that rests on an extended curve is rough. Searching 61 defects again, with three times the random moves, found a lower state at 7 of their 183 stable charges (4%).", "definitions": "Q is the mass-weighted distance along the straight line from the higher charge's minimum (x = 0) to the lower's (x = 1). A charge's relaxation energy is its energy at the other's structure above its own minimum. Its phonon energy is from the cell's curvature along Q about that minimum, and its Huang–Rhys factor counts the phonons in its relaxation. A barrier on the curves is the least classical energy at which the two states meet, with the carrier at its band's edge. Tunnelling or a crossing off the line can make a real activation energy far lower, and a repulsive centre's field adds to it. Marcus's is (released − λ)²/4λ, for the mean relaxation energy λ, where the two are within twofold. A capture is inverted if it releases more than the final charge's relaxation energy. Light's energies are vertical ones, between the level and that band's edge. They're given where they lie in the gap and both charges keep the carrier on the defect, and don't show that it glows. A width is at half height, for a Gaussian. It takes one vibration along the line for all those in the cell, and so is narrower than they would give wherever soft and stiff ones both take part. A cross-section is for direct capture by many phonons alone, into one final structure, and is the coefficient over √(3kT/m), with the density-of-states mass. It leaves out capture through excited or hydrogen-like states, other vibrations, Auger capture and light, so a real one can be far larger. The carrier is taken to be in its band, though many oxides trap holes by themselves. A host's atom between the sites, with an empty site beside it, has sometimes just swung aside by about 1 Å, with its bonds whole. A small v is a vacancy.", "notes_with_values_in_HSE06_unless_they_name_another_method": ["In this host HSE06 traps a hole with no defect, about 0.11 eV from its band's edge. So a defect binds one only by as much as its level is deeper than that.", "Some of these results are doubtful; see the notes after them."], "band_gap_eV": {"HSE06": 5.72, "DD-r²SCAN": 6.58, "HISS": 6.58, "r²SCAN": 4.59}, "level_above_valence_band_eV": {"HSE06": 1.2, "DD-r²SCAN": 1.69, "HISS": 1.81, "r²SCAN": 0.39}, "distance_between_the_minima_u½Å": {"HSE06": 3.54, "DD-r²SCAN": 3.54, "HISS": 3.58, "r²SCAN": 3.43}, "longest_move_of_an_atom_Å": {"HSE06": 0.5, "DD-r²SCAN": 0.5, "HISS": 0.51, "r²SCAN": 0.48}, "part_of_each_relaxation_energy_from_ions_beyond_the_cell_eV": 0.28, "states": [{"charge": 3, "net_spin_μB": 1, "structure_in_HSE06": "One N lies between the sites, with 2 O at 1.34 to 1.35 Å, 3 Hf at 2.43 to 2.94 Å and 1 Nb at 2.60 Å. One Nb lies 0.36 Å from a 7-fold site of Hf, with 7 O at 1.91 to 2.20 Å and 1 N at 2.60 Å. Those two atoms are 2.60 Å apart.", "relaxation_is_a_rough_one_from_an_extended_curve_in": "r²SCAN", "relaxation_energy_eV": {"HSE06": 1.71, "DD-r²SCAN": 1.86, "HISS": 2.01, "r²SCAN": 1.66}, "phonon_energy_meV": {"HSE06": 37, "DD-r²SCAN": 38, "HISS": 40, "r²SCAN": 34}, "Huang_Rhys_factor": {"HSE06": 43.0, "DD-r²SCAN": 45.0, "HISS": 47.0, "r²SCAN": 44.0}}, {"charge": 2, "net_spin_μB": 0, "structure_in_HSE06": "One N lies between the sites, with 2 O at 1.41 to 1.44 Å, 1 Nb at 2.05 Å and 1 Hf at 2.63 Å. One Nb lies on a 7-fold site of Hf, with 7 O at 2.01 to 2.17 Å and 1 N at 2.05 Å. Those two atoms are 2.05 Å apart.", "relaxation_energy_eV": {"HSE06": 2.54, "DD-r²SCAN": 2.59, "HISS": 2.67, "r²SCAN": 2.35}, "phonon_energy_meV": {"HSE06": 59, "DD-r²SCAN": 60, "HISS": 62, "r²SCAN": 56}, "Huang_Rhys_factor": {"HSE06": 42.0, "DD-r²SCAN": 42.0, "HISS": 42.0, "r²SCAN": 40.0}}], "electron_capture": {"reaction": "Nb_Hf–N_i(+3) + e⁻ → Nb_Hf–N_i(+2)", "centre": "attractive", "energy_released_eV": {"HSE06": 4.52, "DD-r²SCAN": 4.89, "HISS": 4.76, "r²SCAN": 4.19}, "barrier_on_the_curves_eV": {"HSE06": "not found, as the level stops moving", "DD-r²SCAN": "not found, as the level stops moving", "HISS": "not found, as the level stops moving", "r²SCAN": "not found, as the level stops moving"}, "Marcus's_barrier_eV": {"HSE06": 0.68, "DD-r²SCAN": 0.8, "HISS": 0.63, "r²SCAN": 0.59}, "emitted_light_eV": {"HSE06": 1.99, "DD-r²SCAN": 2.3, "HISS": 2.1, "r²SCAN": 1.84}, "its_width_at_0_K_eV": {"HSE06": 0.47, "DD-r²SCAN": 0.47, "HISS": 0.43, "r²SCAN": 0.5}, "no_cross_section": "The curves give none."}, "hole_capture": {"reaction": "Nb_Hf–N_i(+2) + h⁺ → Nb_Hf–N_i(+3)", "centre": "repulsive", "energy_released_eV": {"HSE06": 1.2, "DD-r²SCAN": 1.69, "HISS": 1.81, "r²SCAN": 0.39}, "barrier_rests_on_an_extended_curve_in": "HSE06, DD-r²SCAN and r²SCAN", "barrier_on_the_curves_eV": {"HSE06": 0.08, "DD-r²SCAN": 0.01, "HISS": 0.01}, "Marcus's_barrier_eV": {"HSE06": 0.1, "DD-r²SCAN": 0.03, "HISS": 0.03, "r²SCAN": 0.32}, "absorbed_light_that_frees_the_carrier_eV": {"HSE06": 3.73, "DD-r²SCAN": 4.28, "HISS": 4.48, "r²SCAN": 2.75}, "doubts_on_the_cross_section": "A point charge overstates the repulsion of so heavy or weakly screened a carrier.", "direct_multiphonon_cross_section_at_300_K_cm²": {"HSE06": 9.2e-21, "DD-r²SCAN": 7.6e-20, "HISS": 9.9e-20, "r²SCAN": "under 1e-24"}, "its_range_among_the_hybrids_in_decades": 1.0, "in_HSE06": {"coupling_eV_per_u½Å": 0.021, "coupling_taken_at": "Nb_Hf–N_i(+3)", "Sommerfeld_factor_at_300_K": 6.9e-06, "coefficient_at_300_K_cm³_per_s": 6.1e-14, "cross_section_cm²": {"150 K": 1.6e-22, "450 K": 7.4e-20}, "its_activation_energy_near_300_K_eV": 0.14}}, "agreement_between_methods": {"the_level_lies": {"in the gap's lower half": "HSE06, DD-r²SCAN, HISS and r²SCAN"}, "the_electron's_capture_is": {"inverted": "HSE06, DD-r²SCAN, HISS and r²SCAN"}, "the_hole's_capture_is": {"not inverted": "HSE06, DD-r²SCAN, HISS and r²SCAN"}, "range_of_λ_among_the_hybrids_as_percent_of_its_mean": 10}, "atoms_in_HSE06": {"orbital_that_takes_the_carrier": "By Löwdin's projections at x = 0.4 and one k-point, which can make like atoms differ, it has 47% on N1 (mostly p), 16% on Nb1 (mostly d), 11% on O2 (mostly p) and 10% on O1 (mostly p), and 1% on the half of the atoms that is furthest from the defect.", "bonds_and_near_distances_that_change_most_Å_from_+3_to_+2": ["N1–Nb1 2.600 → 2.049", "Hf4–N1 3.267 → 2.963", "Hf2–N1 2.888 → 3.104", "Hf1–N1 2.433 → 2.627", "Hf3–N1 2.943 → 3.122", "O2–Hf3 2.315 → 2.168"], "columns": "atom | place at x = 0, in Å from the defect's middle | move to x = 1, in Å | moments at x = 0 and 1, in μB | Bader charges likewise", "nearest_atoms": ["Nb1 | 1.19 0.02 -0.53 | -0.15 -0.06 0.07 | 0.01 0.00 | 2.93 2.83", "N1 | -1.19 -0.02 0.53 | 0.49 0.05 0.09 | 0.59 0.00 | 0.23 -0.07", "O1 | -0.81 -0.89 -0.42 | -0.08 0.07 -0.10 | 0.15 0.00 | -0.85 -0.92", "O2 | -0.52 1.14 0.31 | 0.01 0.22 -0.14 | 0.13 0.00 | -0.87 -0.91", "O3 | 2.49 1.13 -1.39 | -0.07 -0.01 0.04 | 0.00 0.00 | -1.30 -1.34", "O4 | 1.88 -1.43 -1.62 | 0.00 -0.04 0.01 | 0.00 0.00 | -1.31 -1.35", "O5 | 1.51 -1.36 0.89 | 0.04 -0.09 0.01 | 0.00 0.00 | -1.34 -1.34", "O6 | 0.17 0.66 -2.15 | 0.00 -0.05 -0.10 | 0.00 0.00 | -1.30 -1.32", "O7 | 1.88 1.08 1.08 | -0.02 -0.04 0.07 | 0.00 0.00 | -1.35 -1.36", "Hf1 | -2.45 -0.39 2.58 | 0.04 0.01 -0.01 | 0.00 0.00 | 2.79 2.79", "O8 | -3.21 1.14 1.23 | 0.05 -0.03 -0.03 | 0.02 0.00 | -1.39 -1.40", "O9 | -1.39 -2.06 1.98 | 0.03 0.03 -0.04 | 0.01 0.00 | -1.34 -1.34", "O10 | -0.77 0.74 2.93 | -0.03 0.07 0.05 | 0.01 0.00 | -1.34 -1.34", "O11 | -2.68 1.15 -1.40 | -0.04 0.01 -0.03 | 0.00 0.00 | -1.40 -1.40", "Hf2 | -2.14 -2.71 0.09 | 0.02 0.04 -0.02 | 0.01 0.00 | 2.77 2.77", "Hf3 | -2.20 2.69 -0.01 | 0.00 0.00 -0.01 | 0.01 0.00 | 2.76 2.76", "Hf4 | 0.42 2.24 2.26 | 0.00 0.01 -0.02 | 0.01 0.00 | 2.78 2.78"]}, "curves_in_HSE06": {"columns": "x | Q in u½Å | the cell's energy in eV above its own minimum, of Nb_Hf–N_i(+3) | of Nb_Hf–N_i(+2). Brackets mark a point that the curve leaves out, as one charge's electrons are changing their state there or before it, and a dash one that wasn't obtained.", "points": ["-0.90 | -3.17 | 2.595 | –", "-0.68 | -2.41 | 1.411 | (3.427)", "-0.47 | -1.67 | 0.625 | (2.886)", "-0.31 | -1.08 | 0.237 | (2.654)", "0.00 | 0.00 | 0.000 | 2.252", "0.20 | 0.71 | 0.065 | 1.802", "0.40 | 1.42 | 0.227 | 1.234", "0.60 | 2.12 | 0.486 | 0.649", "0.80 | 2.83 | 0.886 | 0.186", "1.00 | 3.54 | (1.431) | 0.000", "1.18 | 4.17 | (1.799) | 0.183", "1.32 | 4.67 | – | 0.618", "1.47 | 5.21 | – | 1.414", "1.63 | 5.76 | – | 2.608"]}, "host_crystal": {"primitive_cell_Å": ["5.1136 0.0000 -0.0068", "0.0000 5.1816 0.0000", "-0.8647 0.0000 5.2237"], "supercell_matrix": [[-1, 2, -1], [1, 2, 1], [2, -1, -1]], "nearest_image_Å": 12.4, "means_over_directions_in_r²SCAN": {"optical_permittivity": 4.55, "static_permittivity": 17.6, "mean_longitudinal_optical_phonon_meV": 83}, "masses_of_one_band_and_valley_in_HSE06": {"electron": {"density_of_states": 1.6, "harmonic_mean": 1.3}, "hole": {"density_of_states": 3.1, "harmonic_mean": 2.7}}}, "notes_on_the_results": {"notes_with_values_in_HSE06_unless_they_name_another_method": ["This Nb_Hf–N_i(+3) lies 0.40 eV above the lowest that was found at that charge, and so is metastable. The level between the two charges' lowest states is at 1.59 eV from the valence band's edge.", "At the other charge's structure Nb_Hf–N_i(+2) has a lower electronic state than the one whose values are given: by 0.09 eV in HSE06 (net spin 0 μB), 0.17 eV in DD-r²SCAN (net spin 0 μB) and 0.29 eV in HISS (net spin 0 μB).", "In the search for starts this pair at +3 lay above its separated parts at every Fermi level, so there it isn't bound, and would last only while they can't move.", "In HSE06, DD-r²SCAN, HISS and r²SCAN the level stops moving along the line before it reaches the conduction band. An excited state, which an extended curve may follow, or other motions could still take it there, so this doesn't show that electrons are captured slowly.", "In HSE06, DD-r²SCAN and r²SCAN the carrier changes its orbital on the defect between the minima. The curves keep to one orbital, so barriers beyond that change are less sure."]}, "run_times": ["HSE06 relaxation and search for lower electronic states in our DFT code, 4 runs (145 atoms): 32 to 52 s each on one H100.", "HSE06 in our DFT code: both charges' relaxations, the points of both curves, and the searches for lower electronic states (145 atoms): 231 s on one H100.", "HSE06 relaxation of the perfect supercell, and band edges in the primitive cell, in our DFT code (144 atoms): 19 s on one H200.", "HSE06 electron–phonon couplings with the band edges in our DFT code (145 atoms): 156 s on one H100.", "DD-r²SCAN in our DFT code: both charges' relaxations, the points of both curves, and the searches for lower electronic states (145 atoms): 331 s on one H100.", "DD-r²SCAN relaxation of the perfect supercell, and band edges in the primitive cell, in our DFT code (144 atoms): 17 s on one H200.", "HISS in our DFT code: both charges' relaxations, the points of both curves, and the searches for lower electronic states (145 atoms): 339 s on one H100.", "HISS relaxation of the perfect supercell, and band edges in the primitive cell, in our DFT code (144 atoms): 49 s on one H200.", "r²SCAN in our DFT code: both charges' relaxations, the points of both curves, and the searches for lower electronic states (145 atoms): 1,286 s on 32 vCPUs (Intel Xeon 6975P-C).", "r²SCAN relaxation of the perfect supercell, and band edges in the primitive cell, in our DFT code (144 atoms): 20 s on 32 vCPUs (AMD EPYC)."]}